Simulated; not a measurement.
{"formula": "Sr3La3MgTe8", "space_group": "R-3m", "property": "Bader charges", "method": {"name": "r²SCAN+rVV10, with Bader's analysis of the density", "program": "our DFT code", "known_error": "In our tests on over 100 crystals, our DFT code's and VASP's mean charges of an element differed by 0.01 e in the median, and by about 0.3 e at most, in perchlorates, where our DFT code's match a calculation with all the electrons."}, "notes": ["A Bader charge is not an oxidation state: in a salt it's usually smaller, and in an alloy it also counts how the atoms share the space.", "Our own script averages the atoms' charges, and gives any maximum of the density on a bond between two like atoms of a non-metal or metalloid to those atoms.", "Electrons between the atoms, as in an electride, count as an atom's unless the density has a maximum there.", "The values leave out spin–orbit coupling."], "structure": {"cell": {"a": 9.134, "c": 22.885}, "sites": [["Sr", "9d", 0.5, 0, 0.5], ["La", "9e", 0.5, 0, 0], ["Mg", "3a", 0, 0, 0], ["Te", "6c", 0, 0, 0.2514], ["Te", "18h", 0.1598, 0.8402, 0.077]], "relaxed_in": "r²SCAN+rVV10", "starting_structure": "a calculated one from the Alexandria database"}, "values": {"mean_charges_e": {"Sr": 1.46, "La": 1.7, "Mg": 1.65, "Te": -1.39}, "mean_basin_volumes_Å3": {"Sr": 20.5, "La": 24.1, "Mg": 7.4, "Te": 50.7}}, "ground_state": {"method": "r²SCAN+rVV10", "program": "our DFT code", "energy_above_hull_meV_per_atom": 70, "magnetic_order": "none"}, "notes_on_the_results": {"notes": ["The remaining notes are on the crystal's structure and ground state.", "The ground state's Fermi level lies about 0.4 eV above a gap of about 1.3 eV, with 1 electron between them for every 15 atoms."]}, "run_times": {"this_property": ["Our DFT code, r²SCAN+rVV10 single point with Bader charges (15 atoms, 6×6×6 k-mesh): 28 s on 16 vCPUs (Intel Xeon)."]}}